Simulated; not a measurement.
{"formula": "Zn4GaAl", "space_group": "F-43m", "property": "optical response and colour of a metal", "method": {"name": "r²SCAN", "program": "dft", "known_error": "In our tests on 21 metals, its reflectance near 633 nm missed the measured one by 4 percentage points in the median, but by 19 to 28 in copper, TiN and AuAl₂, and in an earlier test by 38 in VN."}, "notes": ["The spectrum is that of independent particles, without local fields or spin–orbit coupling. The free electrons' damping isn't calculated, but taken as 0.1 eV. The transitions between bands are smeared by 0.1 eV, and their lifetimes, which would smooth peaks and dips, are left out.", "A reflectance is a flat surface's at normal incidence, and the colour is that of its mirror reflection in daylight. They and ε are means over polarisations. The film is free-standing and has that mean ε, and the sunlight is AM1.5G. The sphere is far smaller than the wavelength, and a value for a range is a mean over photon energy.", "The lowest plasmon is taken as the first energy at which ε₁ rises through zero with an ε₂ under 2, or under 5 if that zero is sharp. The strongest peak of energy loss can lie far higher. Over 8 eV ε₁ often grazes zero, so the plasmon can be many eV wide, and another zero could have counted. Its energy hasn't been tested against measurement."], "values": {"unscreened_plasma_energy_of_free_electrons_eV": 9.61, "lowest_plasmon_eV": 13.14, "interband_onset_eV": null, "reflectance_percent": {"450 nm": 91, "550 nm": 93, "633 nm": 93, "650 nm": 92}, "permittivity_at_633_nm": {"ε1": -53, "ε2": 16}, "interband_ε2": {"0.5 eV": 311, "0.75 eV": 150, "1 eV": 104, "1.25 eV": 49, "1.5 eV": 33, "2 eV": 14, "3 eV": 5.0, "5 eV": 1.1}, "plasmonic_quality_−ε1/ε2_at_633_nm": 3.3, "colour_CIELAB": {"L*": 97, "a*": 0, "b*": 1, "C*": 1}, "sunlight_absorbed_by_an_opaque_piece_percent": 8, "daylight_through_a_10_nm_film_percent": 11, "absorption_of_a_small_sphere_in_water_um2_per_um3": {"400 to 700 nm": 2.5, "700 to 1350 nm": 0.62}, "mean_interband_ε2_from_800_to_2500_nm": 115}, "structure": {"cell": {"a": 7.214}, "sites": [["Zn", "16e", 0.6249, 0.6249, 0.6249], ["Ga", "4a", 0, 0, 0], ["Al", "4c", 0.25, 0.25, 0.25]], "relaxed_in": "r²SCAN", "starting_structure": "a calculated one from the Alexandria database"}, "ground_state": {"method": "r²SCAN", "program": "dft", "energy_above_hull_meV_per_atom": 140, "magnetic_order": "none"}, "notes_on_the_results": {"notes": ["With the transitions between bands, the lowest plasmon lies at 13.14 eV, where the mean ε₁ rises through zero and ε₂, with the free electrons' part, is 0.48.", "Up to 8 eV, the mean ε₂ of the transitions between bands has a local peak of 310 at 0.5 eV. It is already over 1 at 0.3 eV, the lowest energy that is looked at, so no onset is given. A clear window, in which it stays under 1 just above the plasmon, is looked for only where the plasmon lies under 5 eV.", "The absorption of a small sphere of it in water has no strong, clear peak between 0.5 and 5 eV, but rises to 41 μm² per μm³ by 5 eV. The sphere's plasmon needs ε₁ near −3.5 and a small ε₂."]}, "run_times": {"this_property": ["r²SCAN single point with independent-particle optics (6 atoms, 9×9×9 k-mesh, 63 bands, k·p interpolation between the k-points): 41 s on 4 vCPUs (Intel Xeon)."]}}